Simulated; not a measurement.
{"formula": "Tl2Hg3Se4", "space_group": "C2/c", "property": "the gap and the moments in HISS, a hybrid with two range separations", "method": {"name": "a middle-range hybrid, starting from the crystal as relaxed in r²SCAN+rVV10", "program": "dft", "run_in": "HISS", "in_general": "HISS has exact exchange only at middle range (Lucero et al., 2012). Spin–orbit coupling and zero-point motion are left out. Allowing for those, in our tests it usually beat HSE06 in main-group semiconductors above 1.5 eV (tetrahedral ones mostly within 0.3), copper and silver halides, and wide-gap ionic crystals, though there it stays too narrow. Narrower gaps were too wide, and transition-metal oxides' by up to 3 eV. The DFT code gives the levels and the moments, and our own scripts find the band edges among them.", "caveats": ["Spin–orbit coupling, which is left out, may narrow this gap. In our tests on 202 insulators with thallium, pooled over methods from PBE and r²SCAN to hybrids and G₀W₀, it took 0.15 eV off the gap in the median, and up to 1.0.", "The authors of HISS fitted its three parameters partly to the band gaps of a small set of solids, and this crystal may have been among them."]}, "notes": ["The DFT code calculated the crystal as relaxed in r²SCAN+rVV10, with no atom moved, in HISS, which has exact exchange only at middle range, on PBE: at most 36%, where two electrons are 0.8 Å apart, and none where they meet or are far apart."], "structure": {"cell": {"a": 12.01, "b": 6.972, "c": 13.282, "beta": 116.2}, "sites": [["Tl", "8f", 0.1661, 0.0861, 0.0472], ["Hg", "4e", 0, 0.1349, 0.25], ["Hg", "8f", 0.0572, 0.3802, 0.6528], ["Se", "8f", 0.0987, 0.3597, 0.4325], ["Se", "8f", 0.1839, 0.1026, 0.7624]], "relaxed_in": "r²SCAN+rVV10", "starting_structure": "a measured one from the Crystallography Open Database"}, "values": {"band_gap_by_HISS_in_eV": 2.07, "excess_of_the_least_direct_gap_over_the_band_gap_by_HISS_in_eV": 0.18}, "notes_on_the_results": {"notes": ["Band gap (HISS): 2.07 eV, indirect, from a point near k = (0.87, 0.32, −0.32) to Γ. The least direct gap is 2.25 eV, at Γ. Spin–orbit coupling, which is left out, may narrow this gap. In our tests on 202 insulators with thallium, pooled over methods from PBE and r²SCAN to hybrids and G₀W₀, it took 0.15 eV off the gap in the median, and up to 1.0. r²SCAN+rVV10's own gap is 1.35 eV, and its least direct gap is 1.42 eV. Here k is in the reciprocal axes of the conventional cell."]}, "run_times": {"this_calculation": ["HISS single point with band energies (18 atoms, 32 k-points, bands at 5 k-points): 4.7 min on 32 vCPUs (AMD EPYC)."]}}